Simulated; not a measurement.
{"material": "amorphous SiO₂/largely crystalline HfO₂ with an oxide layer of 75% Gd and 25% Ge", "family": "dipole layers between amorphous silica and largely crystalline hafnia", "design": {"dopant": "Ge", "codopant": "Gd", "share": 75}, "added_cations_1e14_per_cm2": {"Gd": 5.44, "Ge": 1.81}, "method": "Learned potentials made this structure. NEP89 quenched the two films, and PET-MAD relaxed them, and then, with every mass set to 25 u, melted the middle of the stack at 5000 K, held it at 3200 K for 4.5 ps, cooled it to 1400 K in 9 ps and then to 100 K, and relaxed it. r²SCAN in VASP at 420 eV (PAW, Γ point, dipole correction) then relaxed it for up to 12 steps, towards 0.12 eV/Å. Atoms tagged 0 stayed where the potentials put them, and those tagged 2 moved as one body. A threshold shift is the vacuum step of a blank, which is the same stack with a layer of HfO₂, less this stack's. The learned potential is poor for open 4f shells, so it melted Y in place of Gd, and only the DFT relaxation tells the two apart. There Gd is trivalent, with its 4f electrons held in the core, so their levels are left out of the gap. Our DFT code has no PAW file of Eu, Gd or Yb with 4f in the core, so VASP calculated these cells. The undoped ones are our DFT code's.", "check_against_measurements": "This method missed its check: for six elements, differences between mean shifts were 0.32 V off, where 0.25 was allowed and predicting no change gives 0.44. That supports a large change's direction, and not its size. The other quantities are unchecked. Measured with Gd alone, in other stacks: about −0.35 V from a cap of unknown dose, though +0.11 V without the gate's silicon overlayer (Caraveo-Frescas et al., Applied Physics Letters, 2012). No measured shift was compared for Ge.", "limits": "There is no silicon channel, gate metal or fixed charge, and the layer was put at the interface by hand. The potentials have no explicit long-range electrostatics. PET-MAD's energies favour large dipoles more than r²SCAN's do, so it probably exaggerates differences between layers. The slab's free faces can set its gap. The melt's height is fixed by an assumed volume for each oxide, which the added thickness mostly repeats.", "note": "This is one small glass. Its step scatters from glass to glass by 0.6 to 1.2 V, depending on the layer, so only the mean of many is a prediction. A state's shares are of its weight inside VASP's PAW spheres, and another division would give other shares.", "zero_of_the_shifts": "The blank only adds HfO₂ to HfO₂, which should shift nothing, yet its vacuum step lies 0.26 ± 0.05 V from that of the stack with no layer, for an unknown cause. So the zero of these shifts is unsure by about that much, and those from the blank were mostly more negative than the measured ones.", "threshold_shift_of_all_cells_V": {"mean": -0.382, "standard_error": 0.074, "cells": 127, "mean_from_the_stack_with_no_layer": -0.122}, "r2SCAN": {"vacuum_step_hafnia_less_silica_eV": -0.674, "slab_gap_eV": 4.424, "highest_filled_state_shares": {"O": 0.95, "Si": 0.0, "Hf": 0.05, "Ge": 0.0, "Gd": 0.0}, "lowest_empty_state_shares": {"O": 0.33, "Si": 0.03, "Hf": 0.13, "Ge": 0.11, "Gd": 0.4}, "threshold_shift_V": -0.692, "largest_force_left_eV_per_angstrom": 0.121, "dopants": {"Gd": {"effective_coordination_number": 4.94, "oxygen_bond_angstrom": 2.281, "share_of_its_oxygens_on_Si": 0.39, "share_of_its_oxygens_on_Hf": 0.39}, "Ge": {"effective_coordination_number": 3.97, "oxygen_bond_angstrom": 1.771, "share_of_its_oxygens_on_Si": 0.12, "share_of_its_oxygens_on_Hf": 0.38}}, "Si_O_Si_bridges": 44, "oxygens_on_one_Si": 8, "O_O_bonds": 0}, "structure_from_the_learned_potentials": {"cell_angstrom": [10.5, 10.5, 29.0], "elements": "O O O O O Si Si O Si Si Si Si O O O O O O Si O O O Si O Si Si O Si Si O O O O O O Si O O O O Si O O O O Si Si Si O O O Si Si Si O O O O O O O Si O O O Si O O Si Si O O Hf O O O Hf Hf O O O O Hf O O Hf O O Hf O Hf O O O Hf O O O O O Hf Hf O O O O O O O Hf O O O O O O O Hf Hf Hf Hf O O O O O Hf O O Hf Hf O O Hf Hf O O Hf Hf O Hf Hf O O O O Ge Ge O O Gd O O O Gd O O O Gd O Gd O O Gd Gd", "tags": "000111011101001011000011101100111010001100010100101011000010011110001111122112112121112111222211122221122222211211121122211122222212112112111221111111111111111111111", "positions_angstrom": [[0.65, 7.372, 8.671], [7.923, 1.244, 8.9], [8.606, 9.774, 5.887], [10.46, 2.53, 12.583], [2.949, 9.457, 10.641], [7.686, 6.875, 10.099], [7.054, 9.508, 6.329], [6.742, 7.835, 10.932], [7.951, 2.873, 9.267], [4.183, 6.266, 12.262], [3.577, 5.791, 7.262], [3.479, 9.157, 12.168], [9.646, 9.429, 8.194], [1.666, 3.479, 5.335], [9.13, 7.584, 10.175], [0.365, 2.667, 7.433], [1.599, 6.706, 18.221], [2.996, 6.062, 11.204], [6.63, 6.561, 7.065], [2.725, 1.775, 6.956], [2.504, 6.864, 6.662], [7.392, 6.573, 8.509], [0.67, 1.103, 12.93], [1.58, 0.858, 11.609], [5.346, 3.681, 11.033], [6.426, 0.661, 8.637], [5.559, 0.545, 10.009], [8.618, 4.292, 11.653], [10.016, 9.482, 6.626], [9.395, 3.806, 5.562], [9.027, 3.278, 10.39], [7.81, 5.489, 10.932], [4.481, 10.476, 12.465], [0.58, 0.2, 6.443], [7.022, 0.275, 12.237], [1.262, 1.297, 7.446], [8.175, 3.65, 7.875], [7.003, 2.709, 5.636], [5.234, 2.338, 12.034], [3.963, 3.706, 10.203], [0.353, 3.848, 6.286], [1.536, 0.612, 8.874], [5.041, 6.431, 7.353], [6.503, 3.31, 9.964], [3.737, 4.37, 6.516], [1.516, 2.934, 15.111], [5.783, 1.675, 5.945], [3.136, 2.977, 5.951], [10.002, 0.191, 13.464], [4.432, 2.27, 5.218], [1.71, 1.474, 14.204], [7.929, 3.869, 6.288], [2.778, 4.815, 10.19], [1.629, 10.366, 10.325], [6.676, 9.743, 7.902], [6.801, 7.912, 6.16], [5.627, 1.62, 7.579], [6.175, 0.134, 5.503], [4.525, 7.872, 12.094], [0.434, 5.36, 6.903], [0.163, 8.031, 6.21], [10.174, 8.444, 9.367], [0.372, 9.382, 10.462], [9.982, 4.981, 12.271], [2.422, 9.049, 13.352], [0.928, 6.899, 7.116], [2.892, 5.455, 8.693], [7.207, 5.324, 6.178], [5.63, 0.772, 11.598], [0.728, 3.97, 12.392], [1.545, 4.049, 10.968], [2.959, 2.958, 15.879], [10.466, 2.637, 18.131], [1.627, 0.257, 21.769], [10.372, 8.362, 23.78], [3.34, 4.125, 19.838], [6.915, 7.994, 18.598], [3.374, 1.674, 22.253], [3.427, 1.452, 19.959], [10.424, 1.428, 20.025], [6.876, 0.304, 23.724], [5.108, 3.804, 18.082], [10.372, 6.922, 22.256], [1.612, 1.393, 18.041], [1.657, 3.919, 18.07], [8.591, 5.282, 19.6], [5.123, 8.037, 21.966], [8.683, 6.626, 18.065], [1.684, 0.054, 19.578], [5.202, 9.14, 18.05], [5.124, 9.51, 23.354], [8.635, 5.508, 21.77], [3.374, 0.304, 23.726], [8.621, 8.034, 21.968], [3.32, 2.772, 18.267], [10.227, 4.098, 19.574], [6.884, 1.454, 20.102], [6.87, 8.363, 23.782], [5.123, 2.788, 21.962], [6.875, 5.553, 23.725], [5.124, 4.26, 23.353], [1.563, 5.274, 19.625], [8.635, 9.188, 18.252], [10.377, 5.553, 23.73], [3.374, 5.555, 23.727], [3.375, 8.364, 23.78], [8.635, 0.257, 21.77], [1.626, 5.507, 21.77], [10.376, 0.302, 23.727], [10.424, 8.012, 18.37], [10.321, 6.647, 20.083], [8.624, 2.786, 21.967], [6.958, 6.649, 20.138], [0.005, 9.403, 19.836], [3.79, 0.094, 15.54], [1.623, 8.035, 21.969], [7.208, 7.984, 16.531], [3.406, 7.85, 18.406], [3.372, 6.925, 22.255], [6.871, 6.924, 22.256], [1.624, 9.51, 23.355], [5.183, 6.662, 18.284], [7.835, 9.911, 14.836], [3.399, 9.38, 19.812], [5.129, 0.261, 21.769], [10.376, 3.113, 23.777], [8.624, 9.508, 23.355], [6.872, 3.114, 23.779], [1.627, 2.785, 21.966], [1.626, 4.259, 23.354], [8.689, 0.13, 19.656], [3.376, 3.113, 23.779], [3.388, 7.654, 16.225], [5.09, 5.214, 19.665], [6.873, 1.676, 22.254], [0.176, 2.868, 16.001], [5.443, 8.358, 14.551], [8.627, 4.259, 23.354], [5.136, 0.057, 19.624], [5.344, 1.261, 17.957], [6.844, 2.706, 18.448], [10.375, 1.672, 22.253], [5.125, 5.51, 21.768], [3.353, 6.633, 20.101], [1.729, 9.192, 17.88], [10.252, 8.451, 16.183], [8.632, 8.506, 15.518], [4.601, 6.92, 15.152], [6.86, 9.466, 19.984], [1.551, 4.03, 13.829], [4.193, 1.807, 14.372], [5.3, 5.082, 11.907], [6.88, 4.117, 19.92], [8.63, 1.54, 18.123], [2.04, 9.34, 15.491], [8.327, 7.211, 14.338], [3.757, 6.118, 13.806], [7.821, 3.47, 12.779], [6.928, 8.509, 12.937], [6.202, 1.53, 14.944], [8.118, 1.481, 13.744], [8.157, 4.113, 17.651], [5.672, 5.656, 15.641], [5.82, 10.09, 16.082], [7.674, 5.736, 16.118]]}, "structure_after_r2SCAN": {"cell_angstrom": [10.5, 10.5, 29.0], "elements": "O O O O O Si Si O Si Si Si Si O O O O O O Si O O O Si O Si Si O Si Si O O O O O O Si O O O O Si O O O O Si Si Si O O O Si Si Si O O O O O O O Si O O O Si O O Si Si O O Hf O O O Hf Hf O O O O Hf O O Hf O O Hf O Hf O O O Hf O O O O O Hf Hf O O O O O O O Hf O O O O O O O Hf Hf Hf Hf O O O O O Hf O O Hf Hf O O Hf Hf O O Hf Hf O Hf Hf O O O O Ge Ge O O Gd O O O Gd O O O Gd O Gd O O Gd Gd", "tags": "000111011101001011000011101100111010001100010100101011000010011110001111122112112121112111222211122221122222211211121122211122222212112112111221111111111111111111111", "positions_angstrom": [[0.65, 7.372, 8.671], [7.923, 1.244, 8.9], [8.606, 9.774, 5.887], [10.574, 2.544, 12.539], [3.114, 9.531, 10.475], [7.673, 6.981, 10.052], [7.054, 9.508, 6.329], [6.727, 8.033, 10.745], [7.941, 2.876, 9.257], [4.145, 6.174, 12.168], [3.577, 5.791, 7.262], [3.706, 9.119, 11.957], [9.646, 9.429, 8.194], [1.666, 3.479, 5.335], [9.133, 7.68, 10.22], [0.365, 2.667, 7.433], [1.969, 6.888, 17.799], [2.856, 5.782, 11.289], [6.63, 6.561, 7.065], [2.725, 1.775, 6.956], [2.504, 6.864, 6.662], [7.392, 6.573, 8.509], [0.984, 1.199, 12.873], [1.758, 0.945, 11.494], [5.299, 3.623, 10.915], [6.426, 0.661, 8.637], [5.586, 0.58, 9.984], [8.626, 4.435, 11.635], [10.016, 9.482, 6.626], [9.395, 3.806, 5.562], [8.954, 3.336, 10.417], [7.788, 5.636, 10.96], [4.853, 10.269, 12.325], [0.58, 0.2, 6.443], [7.329, 0.511, 12.09], [1.262, 1.297, 7.446], [8.175, 3.65, 7.875], [7.003, 2.709, 5.636], [5.31, 2.318, 11.963], [3.907, 3.57, 10.112], [0.353, 3.848, 6.286], [1.536, 0.612, 8.874], [5.041, 6.431, 7.353], [6.479, 3.334, 9.869], [3.737, 4.37, 6.516], [1.8, 3.169, 14.836], [5.783, 1.675, 5.945], [3.136, 2.977, 5.951], [10.479, 0.212, 13.577], [4.432, 2.27, 5.218], [2.096, 1.71, 13.996], [7.929, 3.869, 6.288], [2.726, 4.687, 10.108], [1.75, 10.374, 10.29], [6.676, 9.743, 7.902], [6.801, 7.912, 6.16], [5.627, 1.62, 7.579], [6.175, 0.134, 5.503], [4.456, 7.697, 11.759], [0.434, 5.36, 6.903], [0.163, 8.031, 6.21], [10.22, 8.479, 9.385], [0.494, 9.376, 10.467], [10.072, 5.053, 12.106], [2.636, 9.127, 13.128], [0.928, 6.899, 7.116], [2.892, 5.455, 8.693], [7.207, 5.324, 6.178], [5.836, 0.777, 11.552], [0.782, 4.002, 12.178], [1.418, 3.895, 10.668], [3.221, 3.305, 15.631], [10.752, 2.844, 17.798], [2.0, 0.466, 21.316], [10.744, 8.571, 23.326], [3.683, 4.345, 19.42], [7.273, 8.146, 18.196], [3.747, 1.882, 21.8], [3.775, 1.654, 19.537], [10.775, 1.635, 19.596], [7.249, 0.513, 23.271], [5.437, 3.931, 17.676], [10.745, 7.131, 21.803], [1.942, 1.584, 17.614], [1.944, 4.096, 17.728], [8.941, 5.449, 19.186], [5.496, 8.246, 21.512], [9.069, 6.76, 17.644], [2.034, 0.256, 19.157], [5.565, 9.28, 17.713], [5.497, 9.719, 22.901], [9.008, 5.717, 21.317], [3.746, 0.513, 23.272], [8.993, 8.243, 21.515], [3.61, 2.986, 17.908], [10.57, 4.303, 19.229], [7.245, 1.651, 19.669], [7.243, 8.572, 23.329], [5.496, 2.997, 21.509], [7.248, 5.762, 23.272], [5.497, 4.468, 22.9], [1.907, 5.484, 19.214], [8.982, 9.329, 17.818], [10.749, 5.762, 23.276], [3.747, 5.764, 23.274], [3.747, 8.573, 23.327], [9.008, 0.466, 21.317], [1.999, 5.716, 21.317], [10.749, 0.511, 23.274], [10.795, 8.178, 17.99], [10.693, 6.852, 19.659], [8.997, 2.994, 21.514], [7.335, 6.825, 19.71], [0.341, 9.62, 19.41], [4.134, 0.396, 15.193], [1.996, 8.244, 21.516], [7.538, 8.062, 16.147], [3.763, 8.051, 18.032], [3.745, 7.133, 21.801], [7.244, 7.133, 21.803], [1.997, 9.718, 22.902], [5.537, 6.819, 17.874], [8.157, 10.048, 14.583], [3.755, 9.599, 19.406], [5.501, 0.47, 21.316], [10.749, 3.322, 23.324], [8.997, 9.717, 22.902], [7.245, 3.323, 23.325], [2.0, 2.994, 21.512], [1.999, 4.468, 22.901], [9.039, 0.282, 19.221], [3.749, 3.322, 23.326], [3.819, 7.954, 15.907], [5.448, 5.377, 19.23], [7.246, 1.884, 21.801], [0.433, 3.067, 15.67], [5.798, 8.387, 14.119], [9.0, 4.468, 22.901], [5.503, 0.236, 19.218], [5.723, 1.388, 17.557], [7.194, 2.847, 18.01], [10.748, 1.881, 21.8], [5.498, 5.718, 21.315], [3.715, 6.828, 19.68], [2.081, 9.368, 17.539], [10.636, 8.594, 15.873], [9.007, 8.662, 15.251], [4.945, 7.034, 14.881], [7.243, 9.653, 19.552], [1.739, 4.184, 13.504], [4.661, 2.253, 14.3], [5.264, 5.007, 11.772], [7.234, 4.302, 19.444], [8.976, 1.662, 17.702], [2.282, 9.675, 15.19], [8.8, 7.393, 14.004], [3.904, 6.134, 13.75], [7.946, 3.704, 12.885], [7.405, 8.668, 12.685], [6.649, 1.769, 14.879], [8.516, 1.647, 13.694], [8.611, 4.2, 17.263], [6.065, 5.767, 15.278], [6.102, 10.187, 15.741], [8.122, 5.81, 15.653]]}, "run_times": ["melt and quench of 2 cells with the learned potential PET-MAD, 64 runs (165 atoms): 3,140 to 6,475 s each on 4 vCPUs (AMD EPYC, Intel Xeon).", "r²SCAN relaxation in VASP, 128 runs (165 atoms): 1,196 to 7,557 s each on 16 vCPUs (AMD EPYC, Intel Xeon).", "HSE06 single point in VASP, 4 runs (165 atoms): 1,632 to 2,377 s each on 16 vCPUs (AMD EPYC)."]}